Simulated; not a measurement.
{"formula": "RbLu(SO4)2", "space_group": "P2/c", "property": "dielectric response", "method": {"name": "r²SCAN perturbation theory, at 0 K", "program": "dft", "known_error": "In our tests against measurements, in r²SCAN, electronic permittivities of main-group and closed-shell compounds were typically 4% too high (65 crystals), and static ones under 20 were 4% off (85, mostly measured at room temperature)."}, "notes": ["The indices and the reflectance, at normal incidence, hold well below the gap and above the vibrations, and the polarisability is by Clausius and Mossotti's relation. A single permittivity is a mean over directions, and the single index and the reflectance follow from the mean electronic permittivity. The principal indices are listed lowest first, and the birefringence is their spread.", "Tensors have x along a and y in the plane of a and b, and a Born tensor is that of the atom at its site's listed position, with a row for each direction of the field. An element's sites are numbered in the structure's order.", "The listed frequencies are harmonic, at Γ and transverse, with each degenerate set given once. Stability away from Γ wasn't calculated.", "The remaining notes are on the crystal's structure and ground state.", "The gap in r²SCAN is typically 20 to 30% too narrow, by our tests."], "structure": {"cell": {"a": 8.791, "b": 5.081, "c": 7.591, "beta": 95.73}, "sites": [["Rb", "2e", 0, 0.1866, 0.25], ["Lu", "2f", 0.5, 0.1025, 0.25], ["S", "4g", 0.286, 0.3228, 0.8424], ["O", "4g", 0.1441, 0.3166, 0.9234], ["O", "4g", 0.2812, 0.1515, 0.6832], ["O", "4g", 0.3257, 0.4044, 0.2971], ["O", "4g", 0.4191, 0.2077, 0.9597]], "relaxed_in": "r²SCAN", "starting_structure": "a calculated one from the Materials Project"}, "values": {"static_permittivity": 6.47, "electronic_permittivity": 2.57, "ionic_permittivity": 3.9, "refractive_index": 1.6, "principal_refractive_indices": [1.566, 1.606, 1.64], "birefringence": 0.075, "reflectance_below_the_gap": 0.054, "electronic_polarisability_Å3_per_formula_unit": 13.9, "static_permittivity_tensor": [[5.64, 0, -0.17], [0, 7.09, 0], [-0.17, 0, 6.69]], "electronic_permittivity_tensor": [[2.55, 0, -0.05], [0, 2.69, 0], [-0.05, 0, 2.48]], "born_charges_e": [{"site": "Rb", "mean": 1.32, "tensor": [[1.57, 0, -0.05], [0, 1.25, 0], [0.04, 0, 1.15]]}, {"site": "Lu", "mean": 3.76, "tensor": [[3.29, 0, 0], [0, 4.28, 0], [-0.46, 0, 3.71]]}, {"site": "S", "mean": 3.58, "tensor": [[3.49, 0, -0.33], [-0.22, 4.11, -0.03], [0.06, -0.22, 3.14]]}, {"site": "O1", "mean": -1.33, "tensor": [[-1.89, -0.04, 0.47], [0.01, -1.03, 0], [0.37, 0.05, -1.06]]}, {"site": "O2", "mean": -1.45, "tensor": [[-1.23, 0.23, 0.08], [0.38, -1.65, -0.48], [0.11, -0.51, -1.48]]}, {"site": "O3", "mean": -1.68, "tensor": [[-1.32, 0.61, 0.2], [0.8, -2.73, -0.46], [0.21, -0.46, -0.99]]}, {"site": "O4", "mean": -1.66, "tensor": [[-1.48, 0.51, -0.39], [0.6, -1.46, 0.18], [-0.54, 0.31, -2.04]]}], "infrared_active_frequencies_cm-1": [52, 82, 104, 113, 126, 132, 142, 175, 184, 192, 199, 214, 216, 227, 258, 410, 426, 483, 488, 580, 595, 599, 602, 660, 673, 978, 979, 1030, 1052, 1099, 1112, 1227, 1257], "permittivity_that_each_adds": [0.23, 0.11, 0.54, 0.02, 0.1, 0.72, 0.01, 0.02, 0.71, 0.17, 0.3, 0.18, 0.01, 0.03, 0.1, 0.0, 0.0, 0.0, 0.03, 0.06, 0.02, 0.0, 0.02, 0.04, 0.04, 0.08, 0.0, 0.07, 0.0, 0.01, 0.18, 0.1, 0.0], "other_optical_frequencies_cm-1": [61, 68, 82, 89, 92, 109, 123, 127, 137, 139, 172, 178, 188, 196, 217, 224, 235, 237, 423, 425, 488, 497, 586, 591, 609, 609, 656, 676, 989, 1004, 1030, 1064, 1100, 1106, 1251, 1287], "highest_polar_longitudinal_frequency_cm-1": 1300}, "ground_state": {"method": "r²SCAN", "program": "dft", "energy_above_hull_meV_per_atom": 0, "magnetic_order": "none"}, "notes_on_the_results": {"notes": ["Of the 3.90 that the ions add to the mean permittivity, 0.72 comes from the vibration at 132 cm⁻¹ (kinetic energy 54% O, 30% Lu and 13% S), 0.71 from that at 184 cm⁻¹ (62% O, 26% Lu and 11% S) and 0.54 from that at 104 cm⁻¹ (79% Rb and 11% O). The lowest vibration that adds 0.1 or more is at 52 cm⁻¹ (78% Rb and 16% Lu), and adds 0.23. The polar vibrations' mean frequency, weighted by what each adds and taken over inverse squares, is 127 cm⁻¹.", "The lowest optical vibration's kinetic energy is 78% Rb and 16% Lu, and the highest one's 55% O and 45% S.", "The structure's symmetry forbids piezoelectricity."]}, "run_times": {"this_property": ["r²SCAN DFPT Γ-point phonons, permittivity and Born charges with their ground state (24 atoms, 32 k-points, further k-points of its own for the field's response): 54 s on 16 vCPUs (AMD EPYC)."]}}